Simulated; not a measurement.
{"formula": "PuHfO3", "space_group": "Pnma", "property": "magnetic ground state among collinear orders", "method": {"name": "r²SCAN+U (U = 1 eV on Pu)", "program": "dft", "known_error": "Our tests don't give its error for the magnetic order of a compound of Np or Pu, and it can choose the wrong order, or give one to a crystal that really has none."}, "notes": ["The moments are spins alone, and a site's is that within a sphere whose radius is about 0.4 of its atom's shortest bond.", "The values with spin–orbit coupling rest on a further run, with no atom moved and the spins started along c. All the others leave it out. A small change in an actinide's spin doesn't show that the coupling matters little.", "The moments on plutonium are the spins alone, without the orbital moment, which opposes the spin and is usually as large or larger. The real moments on plutonium, and their order, may be quite different, or they may vanish. With five 5f electrons plutonium's real moment is about 1 μB at most, and with six it is zero, so a larger spin here doesn't mean a larger real moment.", "The ground state's two gaps alone don't show whether spin–orbit coupling has inverted the bands.", "With spin–orbit coupling a gap in r²SCAN+U is usually too narrow, unless the bands are inverted, so it needn't be nearer the real one than the gap without."], "caution": "Some of these results are doubtful; see the notes after them.", "structure": {"cell": {"a": 5.815, "b": 8.187, "c": 5.709}, "sites": [["Pu", "4c", 0.045, 0.25, 0.4921], ["Hf", "4a", 0, 0, 0], ["O", "4c", 0.4838, 0.25, 0.5752], ["O", "8d", 0.2042, 0.5393, 0.703]], "relaxed_in": "r²SCAN+U (U = 1 eV on Pu)", "starting_structure": "a calculated one from the Open Quantum Materials Database"}, "values": {"magnetic_order": "antiferromagnetic", "kind_of_order_is_decided_in_this_method": true, "net_moment_μB_per_formula_unit": 0.0, "site_moments_μB": {"Pu": [5.05, -5.05]}, "with_spin_orbit": {"sizes_of_spin_moments_μB": {"Pu": 4.86}}, "without_it_on_the_same_k_points": {"sizes_of_spin_moments_μB": {"Pu": 5.05}}, "list_of_orders": [{"order": "the ground state's order (spins opposed in none of the Pu–Pu pairs at 4.01 Å, half at 4.13 Å, all at 5.53 Å and none at 5.71 Å)", "energy_meV_per_magnetic_atom": -12.9}, {"order": "spins opposed in all of the Pu–Pu pairs at 4.01 Å, all at 4.13 Å, none at 5.53 Å and none at 5.71 Å", "energy_meV_per_magnetic_atom": -10.9}, {"order": "spins opposed in half of the Pu–Pu pairs at 4.01 Å, 1/4 at 4.13 Å, half at 5.53 Å and all at 5.71 Å", "energy_meV_per_magnetic_atom": -6.9}, {"order": "spins opposed in none of the Pu–Pu pairs at 4.01 Å, 3/4 at 4.13 Å, half at 5.53 Å and all at 5.71 Å", "energy_meV_per_magnetic_atom": -4.9}, {"order": "parallel spins", "energy_meV_per_magnetic_atom": 0}]}, "ground_state": {"method": "r²SCAN+U", "program": "dft", "energy_above_hull_meV_per_atom": 105}, "notes_on_the_results": {"notes": ["By their coarse meshes of k-points, the list's energies can be several meV off.", "The lowest calculated mixture of competing phases rests on the fitted energy of Pu, with which that metal's compounds can be off by 1 eV for each of its atoms. Alloys and other metal-rich compounds of Pu are left out in r²SCAN+U, and one of them might lower the mixture.", "Spins are parallel out to 4.01 Å, and opposed in half of the Pu–Pu pairs at 4.13 Å and in all at 5.53 Å. The spins form alternating (010) layers, 4.1 Å apart. The pairs that O bridges at over 140° are Pu–O–Pu at 5.53 Å (161°), all opposed; and Pu–O–Pu at 5.71 Å (166°), all parallel.", "This is the lowest state found from 11 collinear starts. The list's distances and energies, per Pu, are from rougher runs with fewer k-points, on the structure relaxed from parallel spins. With the full k-points, and relaxed only where that promised a gain, this state lies 13.3 meV per Pu below parallel spins. Relaxing this order promised next to no gain, so its structure is the one to which the parallel start relaxed. The list leaves out further states, from −0.6 up. In the list, the state at 0 is a metal.", "The electrons with a U may settle in several states, and this is the lowest that a search found in this cell."]}}